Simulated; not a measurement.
{"formula": "Y2RuPt3Ge4", "space_group": "P-4m2", "property": "Mössbauer parameters", "of": {"nucleus": "99Ru"}, "method": {"name": "r²SCAN", "program": "dft", "known_error": "In our tests its isomer shifts missed 11 measured ones by 0.06 mm/s on average, of a range of 1.9."}, "notes": ["The parameters are for atoms at rest. Velocities are for the γ ray of 89.4 keV. The coupling is eQVzz, for the excited level's tabulated quadrupole moment Q of +231 mb (Stone, IAEA, INDC(NDS)-0833, 2021).", "The isomer shift is against Ru metal, from the density at the nucleus by a straight line that is fitted to the measured shifts of 11 sites. Four of those are complex ions, which we calculated in salts of our own choice. We haven't compared this nucleus's calculated couplings with measured ones.", "Spin–orbit coupling is left out, which can move the gradients at and beside Pt. In our tests it moved some heavy elements' by next to nothing, and Bi's in Bi₂Se₃ by over half."], "structure": {"cell": {"a": 4.177, "c": 10.378}, "sites": [["Y", "2g", 0, 0.5, 0.2487], ["Ru", "1a", 0, 0, 0], ["Pt", "1b", 0.5, 0.5, 0], ["Pt", "2g", 0, 0.5, 0.6356], ["Ge", "1c", 0.5, 0.5, 0.5], ["Ge", "1d", 0, 0, 0.5], ["Ge", "2g", 0, 0.5, 0.8704]], "relaxed_in": "r²SCAN", "starting_structure": "a calculated one from the Alexandria database"}, "values": {"sites": {"Ru": {"isomer_shift_mm_per_s": -0.52, "quadrupole_coupling_mm_per_s": -0.19, "Vzz_1e21_V_per_m2": -2.44, "asymmetry": 0, "Vzz_axis": "along c"}}}, "ground_state": {"method": "r²SCAN", "program": "dft", "energy_above_hull_meV_per_atom": 0, "magnetic_order": "none"}, "notes_on_the_results": {"notes": ["By Löwdin's projections, Ru's d orbitals hold 7.51 electrons, and dxy + dx²−y² − (dxz + dyz)/2 − dz² is −0.21, with z along the axis of Vzz. These counts move charge from anions to cations, so they compare only between sites with like neighbours, and to about 0.03 electron. A positive imbalance makes Vzz more positive, but uneven p orbitals, which aren't counted, often outweigh it."]}, "run_times": {"this_property": ["r²SCAN single point with electric field gradients (10 atoms, 2,250 k-points): 30 s on 16 vCPUs (AMD EPYC).", "r²SCAN single point with electric field gradients (10 atoms, 1,014 k-points): 45 s on 4 vCPUs (AMD EPYC).", "r²SCAN single point (10 atoms, 486 k-points): 37 s on 4 vCPUs (AMD EPYC).", "Together these used 13 vCPU-minutes."]}}